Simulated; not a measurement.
{"formula": "Ca3Cu9Ga2", "space_group": "Immm", "property": "optical response and colour of a metal", "method": {"name": "r²SCAN", "program": "dft", "known_error": "In our tests on 21 metals, its reflectance near 633 nm missed the measured one by 4 percentage points in the median, but by 19 to 28 in copper, TiN and AuAl₂, and in an earlier test by 38 in VN."}, "notes": ["The spectrum is that of independent particles, without local fields or spin–orbit coupling. The free electrons' damping isn't calculated, but taken as 0.1 eV. The transitions between bands are smeared by 0.1 eV, and their lifetimes, which would smooth peaks and dips, are left out.", "A reflectance is a flat surface's at normal incidence, and the colour is that of its mirror reflection in daylight. They and ε are means over polarisations. The film is free-standing and has that mean ε, and the sunlight is AM1.5G. The sphere is far smaller than the wavelength, and a value for a range is a mean over photon energy.", "r²SCAN puts the filled d bands of Cu too high, so any transitions from them begin too low, in a true metal by some tenths of an eV.", "The lowest plasmon is taken as the first energy at which ε₁ rises through zero with an ε₂ under 2, or under 5 if that zero is sharp. The strongest peak of energy loss can lie far higher. Over 8 eV ε₁ often grazes zero, so the plasmon can be many eV wide, and another zero could have counted. Its energy hasn't been tested against measurement."], "caution": "The crystal's structure or ground state is in some doubt; see the notes after the results.", "structure": {"cell": {"a": 4.115, "b": 9.47, "c": 12.293}, "sites": [["Ca", "2a", 0, 0, 0], ["Ca", "4i", 0, 0, 0.3024], ["Cu", "2d", 0.5, 0, 0.5], ["Cu", "8l", 0, 0.2819, 0.1077], ["Cu", "8l", 0, 0.301, 0.3049], ["Ga", "4h", 0, 0.2246, 0.5]], "relaxed_in": "r²SCAN", "starting_structure": "a calculated one from the Alexandria database"}, "values": {"unscreened_plasma_energy_of_free_electrons_eV": 4.84, "least_unscreened_plasma_energy_over_polarisations_eV": 2.79, "polarisation_of_plasmon_and_onset": "along a", "lowest_plasmon_eV": 11.84, "interband_onset_eV": null, "reflectance_percent": {"450 nm": 56, "550 nm": 60, "633 nm": 68, "650 nm": 69}, "permittivity_at_633_nm": {"ε1": -8.9, "ε2": 9.8}, "interband_ε2": {"0.5 eV": 87, "0.75 eV": 45, "1 eV": 31, "1.25 eV": 20, "1.5 eV": 14, "2 eV": 9.5, "3 eV": 6.4, "5 eV": 5.0}, "plasmonic_quality_−ε1/ε2_at_633_nm": 0.9, "colour_CIELAB": {"L*": 82, "a*": 4, "b*": 5, "C*": 6}, "sunlight_absorbed_by_an_opaque_piece_percent": 31, "daylight_through_a_10_nm_film_percent": 39, "width_of_hyperbolic_range_eV": 0.0, "absorption_of_a_small_sphere_in_water_um2_per_um3": {"400 to 700 nm": 27, "700 to 1350 nm": 4.2}, "mean_interband_ε2_from_800_to_2500_nm": 34}, "ground_state": {"method": "r²SCAN", "program": "dft", "energy_above_hull_meV_per_atom": 74, "magnetic_order": "none"}, "notes_on_the_results": {"notes": ["The free electrons' plasma energy is 4.84 eV (5.6 along a, 2.8 along b and 5.6 along c). The plasmon is given for light polarised along a, where the crystal conducts best. With the transitions between bands, the lowest plasmon lies at 11.84 eV, where that polarisation's ε₁ rises through zero and ε₂, with the free electrons' part, is 0.82.", "For light polarised along a, the ε₂ of the transitions between bands is already over 1 at 0.3 eV, the lowest energy that is looked at, so no onset is given. A clear window, in which it stays under 1 just above the plasmon, is looked for only where the plasmon lies under 5 eV.", "At 633 nm, by axis, ε is −13 + 8.3i along a, −3.1 + 14i along b and −11 + 6.8i along c. Depending on the polarisation, it reflects 76% along a, 53% along b and 74% along c, a contrast of 23 points.", "Between 0.5 and 5 eV, a small sphere of it in water absorbs with its most prominent peak at 3.44 eV, where its cross-section for each volume is 66 μm² per μm³ and ε is −2.8 + 4.5i for the polarisation that absorbs most. By 5 eV that cross-section has risen further, to 92. The sphere's plasmon needs ε₁ near −3.5 and a small ε₂.", "From 4.62 eV to 5.04 eV, ε₁ is negative for one polarisation and positive for another. But to count as hyperbolic it has to be larger in size than ε₂ in both, and no such range is 0.05 eV wide. Within that stretch it comes nearest at 4.80 eV, where ε is −2.2 + 4.5i along a, 0.28 + 5.1i along b and −1.5 + 5.7i along c.", "The remaining notes are on the crystal's structure and ground state.", "The crystal's relaxation moved far from the starting structure."]}, "run_times": {"this_property": ["r²SCAN single point with independent-particle optics (14 atoms, 288 k-points, 144-point k-mesh for the optics, 202 bands, k·p interpolation between the k-points): 4.5 min on 4 vCPUs (Intel Xeon)."]}}